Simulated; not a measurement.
{"step": "Ru(EtCp)(dmpd)* → Ru(cyclo[C(CHCH3)CHCHCHCH])(dmpd)* + H*", "covered_by": "dmpd*, 1 in the cell, or 0.6 a nm²", "abbreviations": {"dmpd": "2,4-dimethylpentadienyl, C7H11", "EtCp": "ethylcyclopentadienyl, C7H9"}, "face": "Ru(0001)", "about": "Part of a network of reactions for the thermal atomic layer deposition of Ru on itself. The slab was cut from the crystal at rev-vdW-DF2's lattice (a = 2.711, c = 4.276 Å), and is 6.4 Å thick, with its lowest 50% of atoms held. In rev-vdW-DF2's tests of this slab with Cl, CO and an adatom, a finer k-mesh than the energies' moved an energy of adsorption by up to 0.01 eV (0.5%), a wider cell (where the site was the same) by 0.01 eV (0.6%), and more held layers by 0.07 eV (3.3%), where the percentages are of those energies' mean size.", "method": "Plane-wave PAW DFT in our DFT code. rev-vdW-DF2 made the structures and vibrations, from starts that learned potentials proposed, and r²SCAN+rVV10, optB88-vdW and RPBE are single points on those structures. optB88-vdW is close kin to rev-vdW-DF2, so their agreement shows little. RPBE has no dispersion, so it binds large fragments too weakly, to the slab and to each other. A star marks what is adsorbed. Energies are electronic, with no zero-point energy unless they say so. PET-MAD ran with D3 dispersion. The slab is Ru100, with its lowest 50 atoms held, in a cell of 1.59 nm² by 27.5 Å, with a dipole correction. Its k-mesh is 2×2 shifted for structures and 3×3 shifted for energies, which are extrapolated from a Gaussian smearing of 0.2 eV. Each energy had a search for lower electronic states. rev-vdW-DF2's also tested for a magnet, and the other methods have spin only where it found one. In a bond or a structure the slab's atoms are marked (s) and the layer's (l), and z is from the slab's highest atom under the layer alone. Atoms count as bonded within 1.22 times the sum of their covalent radii plus 0.1 Å, and hollows of different stacking aren't told apart. Wavenumbers are with the slab held still, so by the reduced mass the stretch of a bond to one of its atoms is too low, by up to about half where that atom is much the lighter. The layer is held still too, so the stretch of a heavy atom's bond to one of its light atoms can be several times too low. The layer's copies are spectators, and whatever the equation names is added to them. Every structure has that same count, which stay whole on the slab but are arranged anew, and its energy is taken against the layer alone, as its own search arranged it, which needn't be the lowest way. What is added can squeeze the spectators into the rest of a small cell, which can cost more than on a wide face at this coverage. Only a metal atom that is added, bare or in a complex, may bond to spectators, and not if one of its ligands is their like. Any other bond to one counts as another species, and so as another step. Whether such a layer would form, or last at a process's temperature, isn't tested here. Each reactant and product is at its lowest found, in a cell of its own with the whole layer. But Ru(EtCp)(dmpd)* was sought by landing the free molecule, so a lower form may lie behind a barrier. A path may pass through such a form, and the values still count from the given one.", "the_layer_alone_in_rev-vdW-DF2": {"copies_by_their_bonds": {"C to 1 Ru (×3); C to 3 Ru (×2); H to 1 Ru": 1}}, "search": "The learned potential PET-MAD began 18 scans and 40 guesses with the bonds half made, tried tops in 64 further arrangements of the spectators, and refined the lowest. DFT tried 2 of its lowest paths, and a lower one may exist. Moves between sites, of the spectators too, are taken to be faster than the step.", "known_errors": ["Against 15 barriers of small molecules on Ru, Rh, Ir and NiAl, derived from measurements (three are those of functionals that match molecular beams, one of them RPBE), the mean absolute error was 0.41 eV (46% of the mean size) in rev-vdW-DF2, 0.50 (55%) in r²SCAN+rVV10, 0.35 (39%) in optB88-vdW and 0.16 (18%) in RPBE. On average rev-vdW-DF2 put the 7 from the gas 0.56 eV (77%) too low, the 5 splittings on the surface 0.29 eV (31%) too low and the 3 recombinations 0.28 eV (22%) too high. In rev-vdW-DF2, 29 differences between them of over 0.2 eV (0.87 on average) were 58% off, and 86% had the right sign. So rev-vdW-DF2 missed our pass mark (0.2 eV and 25%, with differences under 50% off and 85% right in sign). RPBE met it. Trends between faces are barely tested. No measured case had a halogen, a precursor or a large ligand, or was on Mo or a silicide.", "In all 26 whole reactions that were checked against tabulated enthalpies (of metal halides, carbonyls and RuO₄), all four methods put the way from the gaseous precursor to the film too far uphill, by a mean 1.6 to 1.9 eV a molecule (47% to 57% of the mean size). Their spread doesn't show this error, and how it's shared among the steps is unknown.", "That check is of clean faces. Among spectators only two values were checked, water's binding among O on Ru and CO's barrier to burning among O on Rh (with 0.44 of a layer, against the measured 0.5), and the mean absolute error was 0.18 eV (20% of the mean size) in rev-vdW-DF2, 0.33 (37%) in r²SCAN+rVV10, 0.18 (21%) in optB88-vdW and 0.27 (30%) in RPBE. These are too few for a pass.", "A lower arrangement may exist. A fragment that is no step's reactant has seldom had such a start.", "Of 161 random states and tops on covered faces, a search twice as long from another seed found one lower by over 0.1 eV for 29 (18%), by 1.12 eV at most, and only a higher one for 25. It found one for 1 of the 2 that had none.", "In 14 random cases with no spin in the narrower cells, VASP's r²SCAN+rVV10 gave the saddles' heights over their two ends within 0.008 eV of this program's on average (1.0% of their mean size), and 0.04 eV at worst."], "outcome": "The top is a saddle that was converged on DFT's forces, with a negative curvature along its mode. DFT relaxations from its two sides gave the structures before and after it. Those could stop at 0.05 eV/Å, so either may be a shelf and no true minimum.", "top_above_the_reactants_eV": {"covered": {"rev-vdW-DF2": 0.31, "r²SCAN+rVV10": 0.33, "optB88-vdW": 0.48, "RPBE": 0.65, "range": "0.34 eV, 77% of their mean size (0.17 eV without RPBE)"}, "clean": {"rev-vdW-DF2": 0.31, "r²SCAN+rVV10": 0.33, "optB88-vdW": 0.43, "RPBE": 0.55}}, "top_above_the_free_molecule_eV": {"covered": {"rev-vdW-DF2": -0.91, "r²SCAN+rVV10": -1.29, "optB88-vdW": -0.85, "RPBE": 1.54, "range": "2.83 eV, 247% of their mean size (0.44 eV without RPBE)", "signs": "differ, but only by RPBE's"}, "clean": {"rev-vdW-DF2": -1.19, "r²SCAN+rVV10": -1.6, "optB88-vdW": -1.06, "RPBE": 1.18}}, "rise_of_the_top_from_the_clean_face_eV": {"rev-vdW-DF2": 0.27, "r²SCAN+rVV10": 0.3, "optB88-vdW": 0.21, "RPBE": 0.37, "range": "0.16 eV, 56% of their mean size (0.09 eV without RPBE)", "signs": "agree"}, "rates": {"about": "By transition-state theory, at kT/h over the highest in free energy of the top and the two sides, with no tunnelling, diffusion or count of equivalent paths. Where two fragments meet, a constant is per site, and is to be multiplied by both coverages. The adsorbate's atoms vibrate harmonically on a rigid slab, with imaginary modes and those under 50 cm⁻¹ raised to that, which understates the entropy of what is loosely bound. They leave out the layer's own vibrations and the entropy of its arrangements. The products apart have no energy here, so no rise to them is counted.", "°C": [200, 300, 400], "forward": {"rev-vdW-DF2_zero_point_change_to_the_top_eV": -0.16, "rev-vdW-DF2_prefactor_over_the_top_at_300_°C_per_s": "2.3e+12", "log10_rate_constant_per_s": {"rev-vdW-DF2": [10.6, 11.0, 11.3], "r²SCAN+rVV10": [10.5, 10.9, 11.2], "optB88-vdW": [8.9, 9.6, 10.1], "RPBE": [7.1, 8.1, 8.8], "range": [3.5, 2.9, 2.5], "range_without_RPBE": [1.7, 1.4, 1.2]}}, "from_the_gas": {"about": "Of an ideal gas that is trapped at every collision, and then either leaves or takes this step, on 15 sites a nm². It assumes a free way to where the path begins, which may be a ready hole in the layer, so the real chance may be orders of magnitude lower.", "collisions_per_site_and_s_at_10_Pa": [4700.0, 4300.0, 4000.0], "log10_chance_per_collision_if_the_way_in_is_free": {"rev-vdW-DF2": [0.0, 0.0, 0.0], "r²SCAN+rVV10": [0.0, 0.0, 0.0], "optB88-vdW": [0.0, 0.0, 0.0], "RPBE": [-20.0, -17.3, -15.4], "range": [20.0, 17.3, 15.4], "range_without_RPBE": [0.0, 0.0, 0.0]}}}, "in_rev-vdW-DF2": {"apart": {"Ru(EtCp)(dmpd)*": "no bond to the slab"}, "along_the_path": {"before": {"eV_against_the_top_on_the_structures_mesh": -0.38, "parting_C24–H26_Å": 1.11, "bonded": "C to 1 Ru (×2); C to 2 Ru; H to 1 Ru"}, "top": {"eV_against_the_top_on_the_structures_mesh": 0.0, "parting_C24–H26_Å": 1.43, "bonded": "C to 1 Ru (×5); H to 1 Ru"}, "after": {"eV_against_the_top_on_the_structures_mesh": -0.7, "parting_C24–H26_Å": 2.41, "bonded": "C to 1 Ru (×5); H to 3 Ru"}}, "at_the_top": {"bonds_to_the_slab_Å": {"C24–Ru(s)": [2.36], "H26–Ru(s)": [1.69], "C28–Ru(s)": [2.27], "C30–Ru(s)": [2.52], "C32–Ru(s)": [2.48], "C34–Ru(s)": [2.3]}, "own_bonds_Å": {"Ru1–C2": 2.13, "Ru1–C5": 2.16, "C2–C5": 1.44, "C5–C6": 1.51, "Ru1–C10": 2.19, "C5–C10": 1.43, "Ru1–C12": 2.15, "C10–C12": 1.44, "Ru1–C13": 2.15, "C12–C13": 1.43, "C12–C16": 1.51, "C20–C24": 1.52, "Ru1–C27": 2.38, "C24–C27": 1.48, "Ru1–C28": 2.34, "C27–C28": 1.47, "Ru1–C30": 2.22, "C28–C30": 1.47, "Ru1–C32": 2.19, "C30–C32": 1.46, "Ru1–C34": 2.24, "C27–C34": 1.47, "C32–C34": 1.48}, "bader_charge_e": -0.17, "bader_charges_e": {"Ru1": 0.68, "C2": -0.11, "C5": -0.07, "C6": 0.03, "C10": -0.1, "C12": -0.07, "C13": -0.11, "C16": 0.03, "C20": 0.02, "C24": -0.06, "C27": -0.1, "C28": -0.19, "C30": -0.18, "C32": -0.2, "C34": -0.22}, "work_function_eV": {"the_layer_alone": 4.45, "with_it": 3.56}, "wavenumbers_cm-1": "799i 26 35 39 62 71 80 88 136 140 148 174 179 204 213 223 230 249 274 299 332 361 376 409 416 421 426 436 451 467 507 528 541 579 594 606 688 702 719 756 774 802 810 845 849 850 904 919 937 944 952 964 966 980 994 1001 1012 1017 1020 1029 1044 1107 1136 1174 1182 1234 1265 1273 1277 1320 1341 1348 1355 1359 1367 1369 1417 1420 1422 1430 1433 1443 1448 1467 1477 1822 2892 2929 2930 2947 2962 2984 2987 2995 2999 3007 3010 3014 3037 3079 3092 3095 3100 3105 3110", "to_the_nearest_spectators_Å": ["H25–H(l) 2.55"], "structure_Å": "Ru1 0.00 0.00 4.07; C2 -0.56 -1.59 5.38; H3 0.25 -1.94 6.01; H4 -1.15 -2.40 4.95; C5 -1.32 -0.41 5.74; C6 -2.83 -0.42 5.68; H7 -3.24 -0.76 6.64; H8 -3.18 -1.13 4.91; H9 -3.24 0.57 5.46; C10 -0.66 0.83 6.00; H11 -1.30 1.70 6.14; C12 0.73 1.11 5.76; C13 1.66 0.07 5.44; H14 1.73 -0.84 6.04; H15 2.62 0.40 5.04; C16 1.16 2.56 5.69; H17 1.54 2.89 6.67; H18 0.33 3.23 5.41; H19 1.97 2.69 4.96; C20 -2.34 2.81 3.09; H21 -1.65 3.50 2.57; H22 -3.32 3.31 3.12; H23 -1.97 2.65 4.11; C24 -2.45 1.48 2.35; H25 -3.17 0.80 2.84; H26 -3.45 1.85 1.41; C27 -1.17 0.76 2.16; C28 0.17 1.35 2.17; H29 0.40 2.38 2.47; C30 1.16 0.27 2.20; H31 2.22 0.40 2.37; C32 0.45 -1.01 2.18; H33 0.87 -2.00 2.33; C34 -1.00 -0.70 2.19; H35 -1.78 -1.41 2.44; Ru(s) -2.58 1.53 -0.01; Ru(s) 0.17 1.56 -0.09; Ru(s) 1.50 -0.82 -0.06; Ru(s) -1.22 -0.85 -0.09; H(l) -4.52 -1.25 2.19"}}, "notes": ["Ru(EtCp)(dmpd)* is bound differently on the clean face (C to 1 Ru (×2)), so the two faces' values are of unlike states.", "In RPBE the reactant lies above the free molecule at this structure, so barriers and rates from that state mean little there."], "doubts": ["The barrier to getting through the layer from the gas has no estimate here, and may be what limits this step."], "run_times": ["a search for a fragment's layers with the learned potential PET-MAD (244 atoms): 5,777 s on 16 vCPUs (AMD EPYC).", "anneals by molecular dynamics, and relaxations with a learned potential, and not DFT (118 atoms): 135 s on one shared H100.", "relaxations with a learned potential, and not DFT (118 atoms): 2 s on one shared H100.", "rev-vdW-DF2 relaxation of a slab in our DFT code, 5 runs (118 atoms): 189 to 441 s each on 16 vCPUs (AMD EPYC).", "rev-vdW-DF2 single point on a slab in our DFT code, with a search for lower electronic states, 3 runs (118 to 153 atoms): 143 to 1,185 s each on 16 vCPUs (AMD EPYC, Intel Xeon).", "a search for a fragment's poses with the learned potential PET-MAD (135 atoms): 786 s on 16 vCPUs (AMD EPYC).", "a search for a step's saddles with the learned potential PET-MAD, 2 runs (135 to 153 atoms): 1,796 to 2,704 s each on 16 vCPUs (AMD EPYC).", "a search for a fragment's poses among spectators with the learned potential PET-MAD (153 atoms): 825 s on 16 vCPUs (Intel Xeon).", "rev-vdW-DF2 search for a saddle and its ends in our DFT code, with the learned potential PET-MAD choosing the steps (153 atoms): 1,937 s on 16 vCPUs (AMD EPYC).", "r²SCAN+rVV10 single point on a slab in our DFT code, with a search for lower electronic states, 2 runs (118 to 153 atoms): 370 to 445 s each on 16 vCPUs (AMD EPYC).", "optB88-vdW single point on a slab in our DFT code, with a search for lower electronic states, 2 runs (118 to 153 atoms): 124 to 199 s each on 16 vCPUs (AMD EPYC).", "RPBE single point on a slab in our DFT code, with a search for lower electronic states, 2 runs (118 to 153 atoms): 78 to 115 s each on 16 vCPUs (AMD EPYC).", "rev-vdW-DF2 force constants of an adsorbate by finite differences in our DFT code, 6 runs (153 atoms): 1,483 to 3,035 s each on 16 vCPUs (AMD EPYC, Intel Xeon)."]}